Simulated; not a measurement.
{"formula": "La3Ir3Ga", "space_group": "Cmcm", "property": "relaxed structure and formation energy", "method": {"name": "r²SCAN", "program": "our DFT code", "known_error": "On alloys and other crystals with few anions or none in our tests, it missed measured formation enthalpies by 0.05 eV per atom and volumes by 1.5% on average. Its competing phases and elements may have used any of our builds. Put on one zero, their energies agreed within 0.13 meV per atom in nine of ten, but about one magnetic run in fifty ended in another state."}, "notes": ["The values with spin–orbit coupling rest on a further run, with no atom moved. All the others leave it out. In our tests on six compounds, our DFT code and VASP differed by 0.01 eV per atom on average in the coupling's effect on the formation energy.", "The hull is built from a list of measured and predicted phases of these elements, in the same method. Most of those were relaxed by a learned potential and then loosely by DFT, which in a few left the potential's cell as it was.", "In our tests the cohesive energies of 22 transition metals missed by 0.4 eV per atom on average, and a compound carries its elements' errors in proportion.", "The states at the Fermi level are averaged over about 0.1 eV.", "A label such as La1 counts that element's sites, in the structure's order.", "The formation energy is relative to double hcp La, fcc Ir and α-Ga.", "Our list of phases has no other structure of this formula, so none was compared."], "structure": {"cell": {"a": 4.172, "b": 10.871, "c": 14.094}, "sites": [["La", "4c", 0, 0.0175, 0.25], ["La", "8f", 0, 0.2911, 0.1077], ["Ir", "4c", 0, 0.7378, 0.25], ["Ir", "8f", 0, 0.4239, 0.5866], ["Ga", "4a", 0, 0, 0]], "relaxed_in": "r²SCAN", "before_relaxation": {"source": "a calculated one from the Alexandria database", "space_group": "Cmcm", "cell": {"a": 4.231, "b": 10.814, "c": 14.133}, "sites": [["La", "4c", 0, 0.0172, 0.25], ["La", "8f", 0, 0.2929, 0.1069], ["Ir", "4c", 0, 0.7366, 0.25], ["Ir", "8f", 0, 0.4223, 0.5873], ["Ga", "4a", 0, 0, 0]]}}, "values": {"formation_energy_eV_per_atom": -0.798, "energy_above_hull_meV_per_atom": 40, "cohesive_energy_eV_per_atom": 5.94, "band_gap_eV": 0.0, "states_at_fermi_level_per_eV_per_atom": 0.45, "unenhanced_sommerfeld_coefficient_mJ_per_K2_per_mol_of_atoms": 1.06, "density_g_per_cm3": 11.05, "volume_Å3_per_atom": 22.83, "magnetic_order": "none", "formation_energy_with_spin_orbit_eV_per_atom": -0.779, "band_gap_with_spin_orbit_eV": 0.0, "states_at_fermi_level_with_spin_orbit_per_eV_per_atom": 0.49, "dimensions_of_bonding": 3, "is_polar": false, "nearest_neighbours_Å": {"Ir–Ga": 2.55, "Ir–Ir": 2.9, "La–Ir": 2.95}, "neighbours": {"La1": "7 Ir (1 at 3.04, 4 at 3.17 and 2 at 3.18 Å), 2 Ga at 3.53 Å and 6 La (2 at 3.59 and 4 at 3.80 Å)", "La2": "6 Ir at 2.95 to 3.15 Å, 3 Ga (2 at 3.44 and 1 at 3.51 Å) and 6 La at 3.59 to 4.01 Å", "Ir1": "2 Ir at 2.90 Å and 7 La (4 at 2.95, 1 at 3.04 and 2 at 3.18 Å)", "Ir2": "2 Ga at 2.55 Å (109° apart), 2 Ir at 2.90 and 2.95 Å and 6 La at 3.10 to 3.17 Å", "Ga": "4 Ir at 2.55 Å and 8 La (4 at 3.44, 2 at 3.51 and 2 at 3.53 Å) [icosahedron]"}, "lowest_mixture_of_other_formulas": [{"formula": "La2Ir2Ga", "space_group": "C2/c", "share_of_atoms": 0.714, "formation_energy_eV_per_atom": -0.852, "structure_is_from": "Alexandria"}, {"formula": "LaIr", "space_group": "P6_3/mmc", "share_of_atoms": 0.286, "formation_energy_eV_per_atom": -0.8, "structure_is_from": "Alexandria"}], "energy_above_that_mixture_meV_per_atom": 40}, "notes_on_the_results": {"notes": ["DFT reaches this structure both by itself and after a learned potential has taken the relaxation's first steps. No distortion of lower symmetry was looked for, except any that an order of spins or orbitals brings, so the crystal may be unstable against one.", "No lower state came from starting with parallel or opposed spins."]}, "run_times": {"relaxation_and_ground_state": ["The learned potential PET-MAD, first guess at the structure, which DFT may not use (14 atoms): 19 s on 4 vCPUs (AMD EPYC).", "Our DFT code, r²SCAN single point, 3 runs (14 atoms): from 22 s (120 k-points, light settings) to 38 s (40 k-points, spin-polarised) on 4 vCPUs (Intel Xeon), summing to 98 s.", "Our DFT code, r²SCAN single point, 9 runs: from 9 s (14 atoms, 120 k-points, spin-polarised, light settings) to 34 s (28 atoms, 60 k-points, spin-polarised, light settings) on 16 vCPUs, summing to 2.8 min.", "Our DFT code, r²SCAN relaxation, 3 runs (14 atoms): from 8 s (54 k-points, 4 steps) to 37 s (288 k-points, 5 steps) on 16 vCPUs, summing to 82 s.", "Our DFT code, r²SCAN single point with band energies (14 atoms, 180 k-points, bands at 150 k-points): 24 s on 16 vCPUs (Intel Xeon).", "Our DFT code, r²SCAN single point with density of states (14 atoms, 54 k-points, 432-point k-mesh for the density of states): 22 s on 16 vCPUs (Intel Xeon).", "Our DFT code, r²SCAN+SOC single point with density of states (14 atoms, 54 k-points, 432-point k-mesh for the density of states): 77 s on 16 vCPUs (Intel Xeon).", "Together these used 1.8 vCPU-hours."]}}